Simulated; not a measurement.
{"step": "CH3C(CH2)NCHCH* → CH2C(CH2)NCHCH* + H*", "face": "NiSi(010)", "about": "Part of a network of reactions for the thermal atomic layer deposition of NiSi on itself. The slab was cut from the crystal at rev-vdW-DF2's lattice (a = 5.156, b = 3.364, c = 5.600 Å), and is 6.7 Å thick, with its lowest 40% of atoms held and Ni and Si outermost. In rev-vdW-DF2 its surface energy is 16% above that of the lowest face that was tried, (111), at chemical potentials midway between those of the film's equilibria with its two neighbouring solids. In rev-vdW-DF2's tests of this slab with Cl, CO and an adatom, a finer k-mesh than the energies' moved an energy of adsorption by up to 0.01 eV (0.9%), a wider cell (where the site was the same) by 0.05 eV (3.9%), and more held layers by 0.03 eV (2.3%), where the percentages are of those energies' mean size. Large adsorbates in the wide cell also shift the top atoms sideways, by up to 0.5 Å, which those tests don't cover. ", "method": "Plane-wave PAW DFT in our DFT code. rev-vdW-DF2 made the structures and vibrations, from starts that learned potentials proposed, and r²SCAN+rVV10, optB88-vdW and RPBE are single points on those structures. optB88-vdW is close kin to rev-vdW-DF2, so their agreement shows little, and RPBE has no dispersion, so it binds large fragments too weakly. A star marks what is adsorbed. Each fragment is alone in its cell on a clean face, where a film that grows is crowded and rough. Energies are electronic, with no zero-point energy unless they say so. The slab is Ni40Si40, with its lowest 32 atoms held, in a cell of 1.16 nm² by 25 Å, with a dipole correction. Its k-mesh is 2×2 shifted for structures and 3×3 shifted for energies, which are extrapolated from a Gaussian smearing of 0.2 eV. Each energy had a search for lower electronic states. rev-vdW-DF2's also tested for a magnet, and the other methods have spin only where it found one. Wavenumbers are with the slab held still, so by the reduced mass the stretch of a bond to one of its atoms is too low, by up to about half where that atom is much the lighter. Reactants and products are each at their lowest found, and apart, from runs that aren't among those timed here. Atoms count as bonded within 1.22 times the sum of their covalent radii plus 0.1 Å, and hollows of different stacking aren't told apart.", "search": "The learned potential PET-MAD began 18 scans and 40 guesses with the bonds half made, and refined the lowest, which it also tried at 24 other places. Another learned potential climbed from 32 copies of the lowest tops. DFT tried 4 of the lowest paths, and a lower one may exist. Moves between sites and conformers are taken to be faster than the step. One calculator jumped between all these structures, which is the likely cause of any warning on its trajectory's energy.", "known_errors": ["Against 15 barriers of small molecules on Ru, Rh, Ir and NiAl, derived from measurements (three are those of functionals that match molecular beams, one of them RPBE), the mean absolute error was 0.41 eV (46% of the mean size) in rev-vdW-DF2, 0.50 (55%) in r²SCAN+rVV10, 0.35 (39%) in optB88-vdW and 0.16 (18%) in RPBE. On average rev-vdW-DF2 put the 7 from the gas 0.56 eV (77%) too low, the 5 splittings on the surface 0.29 eV (31%) too low and the 3 recombinations 0.28 eV (22%) too high. In rev-vdW-DF2, 29 differences between them of over 0.2 eV (0.87 on average) were 58% off, and 86% had the right sign. So rev-vdW-DF2 missed our pass mark (0.2 eV and 25%, with differences under 50% off and 85% right in sign). RPBE met it. Trends between faces are barely tested. No measured case had a halogen, a precursor or a large ligand, or was on Mo or a silicide.", "A random 162 steps were searched again on PET-MAD alone, about three times as hard and from another seed. In rev-vdW-DF2 its top was over 0.1 eV lower (about 14% of a typical barrier) in 24, and that much higher in 11. Only 10 of the lower ones were converged saddles that lead to the products, and those were at most 0.5 eV lower.", "As a test of the program alone, VASP made r²SCAN+rVV10 single points on the same structures for 1099 steps of smaller fragments without spin. Its barriers differed from our DFT code's by a mean 0.004 eV (0.6% of their mean size), and by at most 0.03."], "outcome": "The top is a saddle that was converged on DFT's forces, with a negative curvature along its mode. DFT relaxations from its two sides gave the structures before and after it. Those could stop at 0.05 eV/Å, so either may be a shelf and no true minimum.", "top_above_the_reactants_eV": {"rev-vdW-DF2": 0.75, "r²SCAN+rVV10": 0.77, "optB88-vdW": 0.8, "RPBE": 0.97, "range": "0.22 eV, 27% of their mean size (0.05 eV without RPBE)"}, "reaction_energy_eV": {"rev-vdW-DF2": -0.12, "r²SCAN+rVV10": -0.3, "optB88-vdW": -0.07, "RPBE": 0.11, "range": "0.41 eV, 273% of their mean size (0.23 eV without RPBE)", "signs": "differ, but only by RPBE's"}, "rates": {"about": "By transition-state theory, at kT/h over the highest in free energy of the top and the two sides, with no tunnelling, diffusion or count of equivalent paths. Where two fragments meet, a constant is per site, and is to be multiplied by both coverages. The adsorbate's atoms vibrate harmonically on a rigid slab, with imaginary modes and those under 50 cm⁻¹ raised to that, which understates the entropy of what is loosely bound.", "°C": [200, 300, 400], "forward": {"rev-vdW-DF2_zero_point_change_to_the_top_eV": -0.17, "rev-vdW-DF2_prefactor_over_the_top_at_300_°C_per_s": "1.3e+12", "log10_rate_constant_per_s": {"rev-vdW-DF2": [5.9, 7.0, 7.8], "r²SCAN+rVV10": [5.7, 6.9, 7.7], "optB88-vdW": [5.4, 6.6, 7.5], "RPBE": [3.6, 5.1, 6.2], "range": [2.3, 1.9, 1.6], "range_without_RPBE": [0.5, 0.4, 0.3]}}, "backward": {"rev-vdW-DF2_zero_point_change_to_the_top_eV": -0.07, "rev-vdW-DF2_prefactor_over_the_top_at_300_°C_per_s": "6.2e+12", "log10_rate_constant_per_s": {"rev-vdW-DF2": [4.2, 5.7, 6.8], "r²SCAN+rVV10": [2.1, 4.0, 5.3], "optB88-vdW": [4.2, 5.7, 6.8], "RPBE": [4.3, 5.8, 6.9], "range": [2.2, 1.8, 1.6], "range_without_RPBE": [2.1, 1.7, 1.5]}}}, "in_rev-vdW-DF2": {"apart": {"CH3C(CH2)NCHCH*": "C to 1 Si (×2); N to 1 Si", "CH2C(CH2)NCHCH*": "C to 1 Ni and 1 Si; N to 1 Si; C to 1 Si; C to 1 Ni", "H*": "H to 1 Si"}, "along_the_path": {"before": {"eV_against_the_top_on_the_structures_mesh": -0.73, "parting_C10–H12_Å": 1.1, "bonded": "C to 1 Si (×2); N to 1 Si"}, "top": {"eV_against_the_top_on_the_structures_mesh": 0.0, "parting_C10–H12_Å": 1.64, "bonded": "C to 1 Si (×2); N to 1 Si; H to 2 Ni"}, "after": {"eV_against_the_top_on_the_structures_mesh": -0.2, "parting_C10–H12_Å": 2.82, "bonded": "C to 1 Si (×2); N to 1 Si; H to 2 Ni"}}, "at_the_top": {"bonds_to_the_slab_Å": {"C1–Si(s)": [1.87], "N5–Si(s)": [1.82], "C7–Si(s)": [1.96], "H12–Ni(s)": [1.77, 1.79]}, "own_bonds_Å": {"C1–C3": 1.35, "C3–N5": 1.43, "N5–C6": 1.38, "C6–C7": 1.47, "C6–C10": 1.4}, "bader_charge_e": -1.91, "bader_charges_e": {"C1": -0.71, "C3": 0.3, "N5": -1.43, "C6": 0.42, "C7": -0.58, "C10": -0.09}, "work_function_eV": {"clean": 5.01, "with_it": 4.31}, "d_band_centre_of_the_bonded_atoms_when_clean_eV": -1.77, "largest_move_of_a_slab_atom_Å": 0.27, "wavenumbers_cm-1": "736i 113 164 190 239 259 351 369 417 441 501 545 626 643 667 742 748 811 908 914 932 986 1006 1011 1054 1076 1184 1302 1321 1358 1401 1469 1527 2941 3011 3015 3048 3053 3141", "structure_Å": "C1 0.00 0.00 1.71; H2 0.01 -0.92 2.30; C3 -0.44 1.12 2.33; H4 -0.74 1.13 3.38; N5 -0.53 2.39 1.70; C6 0.35 3.35 2.14; C7 0.11 4.77 1.83; H8 -0.96 5.03 1.82; H9 0.66 5.42 2.52; C10 1.62 2.96 2.58; H11 1.84 1.91 2.80; H12 2.30 3.17 1.10; H13 2.26 3.70 3.06; Si(s) 0.82 0.06 0.03; Si(s) -1.33 2.57 0.07; Si(s) 0.82 5.15 0.04; Ni(s) 2.42 1.77 -0.01; Ni(s) 2.99 4.22 -0.15"}}, "run_times": ["a search for a fragment's poses with the learned potential PET-MAD (93 atoms): 964 s on 16 vCPUs (AMD EPYC).", "a search for a step's saddles with the learned potential PET-MAD (93 atoms): 408 s on 16 vCPUs (AMD EPYC).", "rev-vdW-DF2 search for a saddle and its ends in our DFT code, with the learned potential PET-MAD choosing the steps, 2 runs (93 atoms): 621 to 1,516 s each on 16 vCPUs (AMD EPYC, Intel Xeon).", "rev-vdW-DF2 relaxation of a slab in our DFT code (80 atoms): 40 s on 16 vCPUs (Intel Xeon).", "rev-vdW-DF2 single point on a slab in our DFT code, with a search for lower electronic states, 3 runs (80 to 93 atoms): 38 to 1,021 s each on 16 vCPUs (Intel Xeon).", "r²SCAN+rVV10 single point on a slab in our DFT code, with a search for lower electronic states, 2 runs (80 to 93 atoms): 196 to 477 s each on 16 vCPUs (AMD EPYC, Intel Xeon).", "optB88-vdW single point on a slab in our DFT code, with a search for lower electronic states, 2 runs (80 to 93 atoms): 35 to 54 s each on 16 vCPUs (AMD EPYC).", "RPBE single point on a slab in our DFT code, with a search for lower electronic states, 2 runs (80 to 93 atoms): 28 to 59 s each on 16 vCPUs (AMD EPYC, Intel Xeon).", "searches for saddles and their ends with a learned potential, and not DFT (93 atoms): 31 s on one shared H100.", "rev-vdW-DF2 force constants of an adsorbate by finite differences in our DFT code, 3 runs (93 atoms): 342 to 2,411 s each on 16 vCPUs (AMD EPYC, Intel Xeon)."]}